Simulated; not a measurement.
{"formula": "Ce3AgGeS7", "space_group": "P6_3", "property": "band gap and magnetic moments under pressure", "method": {"name": "r²SCAN, from cells of slightly less and more volume with the shape and atoms relaxed, at 0 K", "program": "dft", "known_error": "In our tests of r²SCAN on nine mostly stiff crystals without moments, the gap's dE/d ln V was on average 1.0 eV from the measured one and its dE/dP 7 meV per GPa, though a soft crystal's error per GPa can be many times that, and those tests say nothing of a magnet's slopes."}, "notes": ["The remaining notes are on the crystal's structure and ground state.", "r²SCAN leaves the 4f electron of trivalent Ce at the Fermi level, which can make an insulator a metal. A partly filled 4f shell has several states in r²SCAN, and a calculation can end in one that is up to 0.1 eV per atom above the lowest.", "r²SCAN can choose the wrong magnetic order, or give one to a crystal that really has none."], "caution": "Some of these results are doubtful; see the notes after them.", "values": {"gap_slope_with_pressure_meV_per_GPa": null, "gap_slope_with_log_volume_eV": null, "least_direct_gap_slope_with_log_volume_eV": null, "log_moment_slope_with_log_volume": 0.11, "hydrostatic_bulk_modulus_GPa": 64.6}, "structure": {"cell": {"a": 10.391, "c": 5.852}, "sites": [["Ag", "2a", 0, 0, 0], ["Ce", "6c", 0.1265, 0.3595, 0.4456], ["Ge", "2b", "1/3", "2/3", 0.8602], ["S", "2b", "1/3", "2/3", 0.2341], ["S", "6c", 0.0935, 0.2665, 0.9643], ["S", "6c", 0.1089, 0.587, 0.7086]], "relaxed_in": "r²SCAN", "starting_structure": "a calculated one from the Materials Project"}, "ground_state": {"method": "r²SCAN", "program": "dft", "energy_above_hull_meV_per_atom": 0, "band_gap_eV": 0.86, "magnetic_order": "ferromagnetic", "kind_of_order_is_decided_in_this_method": false}, "notes_on_the_results": {"notes": ["With 2% less and more volume (steps of 0.02 in ln V), and the shape and atoms relaxed, in the same magnetic order, the pressure changes by +1.34 and −1.24 GPa, which is a bulk modulus of 64.6 GPa. Each 1% of volume changes a by 0.36% and c by 0.29%.", "The r²SCAN gap changes by −9 meV when squeezed and by +27 meV when stretched. Those make no single slope. The squeezed side alone gives a dE/d ln V of 0.44 eV and the stretched side 1.36, and neither counts as a result.", "The least direct gap changes by −10 meV when squeezed and by +28 meV when stretched. Those make no single slope. The squeezed side alone gives a dE/d ln V of 0.50 eV and the stretched side 1.42, and neither counts as a result.", "The integral of the spin density's size, which is 0.28 μB per atom, changes by −0.22% when squeezed and by +0.22% when stretched, so d ln m/d ln V is 0.11. The net moment doesn't change.", "Its elastic constants didn't settle whether the structure is mechanically stable, and these results are for it with its symmetry kept.", "The remaining notes are on the crystal's structure and ground state.", "The magnetic order is undecided, since the lowest states are too close to rank with confidence.", "Beside the open 4f shell of trivalent Ce, the gap in r²SCAN usually opens at the 4f levels, and one of this size was typically a third of HSE06's in our tests."]}, "run_times": {"this_property": ["r²SCAN relaxation in a fixed cell, with its SCF unconverged, 7 runs (24 atoms, 112 k-points, spin-polarised): 4.2 to 7.9 min each on 16 vCPUs (AMD EPYC), summing to 44 min.", "r²SCAN relaxation in a fixed cell, 7 runs (24 atoms, 112 k-points, spin-polarised): from 16 min (3 steps) to 44 min (6 steps) on 16 vCPUs (AMD EPYC), summing to 3.3 h.", "r²SCAN single point with band energies, 3 runs (24 atoms, 112 k-points, bands at 34 k-points, spin-polarised): 12 to 15 min each on 16 vCPUs (AMD EPYC), summing to 41 min.", "Together these used 75 vCPU-hours."]}}